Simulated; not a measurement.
{"formula": "Na2C3O2", "space_group": "C2/c", "property": "Bader charges", "method": {"name": "r²SCAN, with Bader's analysis of an all-electron density by linearised augmented plane waves (LAPW), on the structure that was relaxed by PAW", "program": "dft", "known_error": "We give no figure for the error by LAPW, which is used since the crystal has a C–C bond under 1.3 Å. How the electrons of a short C–C bond, triple or double, are divided between its two carbons is sensitive to the method and the basis, so those carbons' own charges are less sure than an element's mean."}, "notes": ["Sites are numbered by element in the order of the structure's list, and are given only where an element's atoms differ by 0.05 e or more.", "A Bader charge is not an oxidation state: in a salt it's usually smaller, and in an alloy it also counts how the atoms share the space.", "Our own script averages the atoms' charges, and gives any maximum of the density on a bond between two like atoms of a non-metal or metalloid to those atoms.", "The remaining notes are on the crystal's structure and ground state.", "The gap in r²SCAN is typically 20 to 30% too narrow, by our tests."], "values": {"mean_charges_e": {"Na": 0.89, "C": 0.29, "O": -1.31}, "charges_of_unlike_sites_e": {"C1": 1.78, "C2": -0.8, "C3": -0.13}, "mean_basin_volumes_Å3": {"Na": 9.0, "C": 13.7, "O": 17.1}}, "structure": {"cell": {"a": 9.314, "b": 7.281, "c": 6.322, "beta": 119.44}, "sites": [["Na", "8f", 0.1858, 0.1211, 0.2333], ["C", "4e", 0, 0.495, 0.25], ["C", "4e", 0, 0.6949, 0.25], ["C", "4e", 0, 0.8647, 0.25], ["O", "8f", 0.1376, 0.4147, 0.3331]], "relaxed_in": "r²SCAN", "starting_structure": "a measured one from the Crystallography Open Database"}, "ground_state": {"method": "r²SCAN", "program": "dft", "energy_above_hull_meV_per_atom": 327, "magnetic_order": "none"}, "run_times": {"this_property": ["r²SCAN all-electron LAPW single point with Bader charges (14 atoms, 245 k-points): 98 s on 16 vCPUs (Intel Xeon)."]}}